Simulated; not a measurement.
{"formula": "C6H14Bi2I8N2O4S2", "space_group": "P2_1", "property": "band gap", "method": {"name": "HSE06, without phonons or spin–orbit coupling, but for the values that name the coupling", "program": "dft", "known_error": "In our tests on 56 compounds of Tl, Pb or Bi, HSE06 without spin–orbit coupling missed the measured gap by 0.5 eV on average, and was usually too wide."}, "notes": ["The change that spin–orbit coupling makes to the gap is from HSE06 made self-consistent with it.", "HSE06's band edges weren't searched for again with the coupling, so its gap with that may really be narrower.", "In our tests on 16 gaps under 4 eV, HSE06 with the coupling was 0.2 eV narrower than measured on average, and it can be 1 eV narrower in an ionic crystal."], "caution": "The crystal's structure or ground state is in some doubt; see the notes after the results.", "values": {"band_gap_eV": 3.15, "gap_type": "direct", "valence_top_at": "Γ", "conduction_bottom_at": "Γ", "least_direct_gap_eV": 3.15, "band_gap_with_spin_orbit_eV": 2.08, "least_direct_gap_with_spin_orbit_eV": 2.08}, "structure": {"cell": {"a": 12.246, "b": 7.697, "c": 15.203, "beta": 92.94}, "sites": [["N", "2a", 0.1036, 0.0015, 0.4083], ["N", "2a", 0.2081, 0.5902, 0.0105], ["H", "2a", 0.0578, 0.9282, 0.3632], ["H", "2a", 0.0703, 0.1239, 0.4093], ["H", "2a", 0.0966, 0.9486, 0.4701], ["H", "2a", 0.139, 0.5464, 0.0398], ["H", "2a", 0.1628, 0.2858, 0.2286], ["H", "2a", 0.2276, 0.5004, 0.9638], ["H", "2a", 0.1884, 0.7063, 0.9791], ["H", "2a", 0.2685, 0.0554, 0.4427], ["H", "2a", 0.2691, 0.7458, 0.4207], ["H", "2a", 0.3133, 0.8866, 0.0731], ["H", "2a", 0.3441, 0.8412, 0.3376], ["H", "2a", 0.3686, 0.7925, 0.1714], ["H", "2a", 0.3764, 0.5896, 0.0463], ["H", "2a", 0.3577, 0.3313, 0.2344], ["Bi", "2a", 0.2498, 0.0935, 0.8149], ["Bi", "2a", 0.2901, 0.591, 0.6573], ["C", "2a", 0.2205, 0.0075, 0.3848], ["C", "2a", 0.2361, 0.1364, 0.3112], ["C", "2a", 0.2623, 0.8275, 0.3619], ["C", "2a", 0.2853, 0.4615, 0.1437], ["C", "2a", 0.2994, 0.6076, 0.0784], ["C", "2a", 0.3005, 0.7856, 0.1223], ["O", "2a", 0.1468, 0.2155, 0.2828], ["O", "2a", 0.1985, 0.3812, 0.1437], ["O", "2a", 0.3278, 0.1597, 0.2853], ["O", "2a", 0.3703, 0.4371, 0.1965], ["S", "2a", 0.1742, 0.7032, 0.2854], ["S", "2a", 0.1723, 0.8437, 0.1705], ["I", "2a", 0.0803, 0.9776, 0.9392], ["I", "2a", 0.111, 0.4259, 0.7889], ["I", "2a", 0.125, 0.9065, 0.6453], ["I", "2a", 0.1586, 0.4414, 0.5001], ["I", "2a", 0.3815, 0.749, 0.8388], ["I", "2a", 0.391, 0.2274, 0.9635], ["I", "2a", 0.4183, 0.2516, 0.6853], ["I", "2a", 0.4556, 0.7623, 0.559]], "relaxed_in": "r²SCAN+rVV10", "starting_structure": "a measured one from the Crystallography Open Database"}, "ground_state": {"method": "r²SCAN+rVV10", "program": "dft", "energy_above_hull_meV_per_atom": 96, "band_gap_eV": 2.73, "band_gap_with_spin_orbit_eV": 1.74, "magnetic_order": "none"}, "notes_on_the_results": {"notes": ["The remaining notes are on the crystal's structure and ground state.", "The ground state's band edges weren't searched for again with spin–orbit coupling, so its gap with that may be too wide."]}, "run_times": {"this_property": ["HSE06 single point with band energies (76 atoms, 4 k-points, bands at 6 k-points): 2.5 min on 32 vCPUs (Intel Xeon).", "HSE06 single point (76 atoms, 4 k-points): 70 s on 32 vCPUs (Intel Xeon).", "HSE06+SOC single point (76 atoms, 4 k-points): 11 min on 32 vCPUs (Intel Xeon).", "Together these used 7.6 vCPU-hours."]}}